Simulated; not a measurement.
{"formula": "Ta3Fe4Ga", "space_group": "R-3m", "property": "magnetic ground state among collinear orders", "method": {"name": "r²SCAN", "program": "dft", "known_error": "On metals of V to Ni other than oxides and halides in our tests, it told rightly whether a magnet has a net moment or is an antiferromagnet in 82 of 96, made strong magnets' net moments 14% too large on average, and gave moments to 13 of 22 that have no magnetic order. Its competing phases and elements may have used any of our builds. Put on one zero, their energies agreed within 0.13 meV per atom in nine of ten, but about one magnetic run in fifty ended in another state."}, "notes": ["The moments are spins alone, and a site's is that within a sphere whose radius is about 0.4 of its atom's shortest bond.", "A label such as Fe1 counts that element's sites, in the structure's order.", "The values with spin–orbit coupling rest on a further run, with no atom moved and the spins started along c. All the others leave it out.", "r²SCAN puts the magnetic metals Cr, Fe and Co too low in energy beside many of their compounds, so one that has been made can seem unstable, most of all where that element is among its competing phases.", "Plain r²SCAN's moments in the antiferromagnetic metals that we tested were about right where the measured ones are large, but 1 to 2 μB too high where those are about 2 μB or less. Plain r²SCAN also gives moments, small or large, to many metals that have no magnetic order."], "caution": "Some of these results are doubtful; see the notes after them.", "values": {"magnetic_order": "antiferromagnetic", "kind_of_order_is_decided_in_this_method": true, "net_moment_μB_per_formula_unit": 0.0, "site_moments_μB": {"Fe1": [1.48, -1.48], "Fe2": [1.62, -1.62]}, "with_spin_orbit": {"sizes_of_spin_moments_μB": {"Fe": {"from": 1.49, "to": 1.63}}}, "without_it_on_the_same_k_points": {"sizes_of_spin_moments_μB": {"Fe": {"from": 1.49, "to": 1.62}}}, "list_of_orders": [{"order": "the ground state's order (spins opposed in 1/3 of the Fe2–Fe2 pairs at 2.98 Å, 1/3 of the Fe1–Fe2 pairs at 2.99 Å and 1/3 of the Fe1–Fe1 pairs at 3.06 Å)", "energy_meV_per_magnetic_atom": -70}, {"order": "spins opposed in 1/3 of the Fe2–Fe2 pairs at 2.98 Å, 1/3 of the Fe1–Fe2 pairs at 2.99 Å and 2/3 of the Fe1–Fe1 pairs at 3.06 Å", "energy_meV_per_magnetic_atom": -19.8}, {"order": "spins opposed in 2/3 of the Fe2–Fe2 pairs at 2.98 Å, 1/3 of the Fe1–Fe2 pairs at 2.99 Å and 1/3 of the Fe1–Fe1 pairs at 3.06 Å", "energy_meV_per_magnetic_atom": -13.9}, {"order": "parallel spins (0.5 to 1.3 μB on Fe)", "energy_meV_per_magnetic_atom": 0}, {"order": "spins opposed in all of the Fe2–Fe2 pairs at 2.98 Å, none of the Fe1–Fe2 pairs at 2.99 Å and none of the Fe1–Fe1 pairs at 3.06 Å (1.1 μB on Fe)", "energy_meV_per_magnetic_atom": 28}]}, "structure": {"cell": {"a": 4.254, "c": 21.06}, "sites": [["Ta", "3a", 0, 0, 0], ["Ta", "6c", 0, 0, 0.2454], ["Fe", "6c", 0, 0, 0.1228], ["Fe", "6c", 0, 0, 0.3739], ["Ga", "3b", 0, 0, 0.5]], "relaxed_in": "r²SCAN", "starting_structure": "a calculated one from the Alexandria database"}, "ground_state": {"method": "r²SCAN", "program": "dft", "energy_above_hull_meV_per_atom": 77}, "notes_on_the_results": {"notes": ["By their coarse meshes of k-points, the list's energies can be several meV off.", "Spins are opposed in 1/3 of the Fe2–Fe2 pairs at 2.99 Å and in 1/3 of the Fe1–Fe2 pairs at 3.00 Å.", "This is the lowest state found from 25 collinear starts. The list's distances and energies, per Fe, are from rougher runs with fewer k-points, on the structure relaxed from parallel spins. With the two compared states relaxed and with the full k-points, this state lies 86 meV per Fe below parallel spins. The list leaves out further states, from −9.3 up.", "In its magnetic order, a distortion strains the crystal by up to 2.1%, which is averaged out in the structure that is given."]}}